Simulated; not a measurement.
{"step": "cyclo[C(CH2CO)CHCHCHCH]* → cyclo[C(CH2)CHCHCHCH]* + CO*", "face": "Ir(100)", "about": "Part of a network of reactions for the thermal atomic layer deposition of Ir on itself. The slab was cut from the crystal at rev-vdW-DF2's lattice (a = 3.859 Å), and is 7.7 Å thick, with its lowest 60% of atoms held. In rev-vdW-DF2 its surface energy is 22% above that of the lowest face that was tried, (111). In rev-vdW-DF2's tests of this slab with Cl, CO and an adatom, a finer k-mesh than the energies' moved an energy of adsorption by up to 0.009 eV (0.5%), a wider cell (where the site was the same) by 0.02 eV (0.9%), and more held layers by 0.06 eV (3.3%), where the percentages are of those energies' mean size. This face is as it was cut. A real clean Ir(100) takes on a denser, nearly hexagonal top layer, which many adsorbates undo, and which wasn't calculated.", "method": "Plane-wave PAW DFT in our DFT code. rev-vdW-DF2 made the structures and vibrations, from starts that learned potentials proposed, and r²SCAN+rVV10, optB88-vdW and RPBE are single points on those structures. optB88-vdW is close kin to rev-vdW-DF2, so their agreement shows little, and RPBE has no dispersion, so it binds large fragments too weakly. A star marks what is adsorbed. Each fragment is alone in its cell on a clean face, where a film that grows is crowded and rough. Energies are electronic, with no zero-point energy unless they say so. The slab is Ir80, with its lowest 48 atoms held, in a cell of 1.19 nm² by 25 Å, with a dipole correction. Its k-mesh is 2×2 shifted for structures and 3×3 shifted for energies, which are extrapolated from a Gaussian smearing of 0.2 eV. Each energy had a search for lower electronic states. rev-vdW-DF2's also tested for a magnet, and the other methods have spin only where it found one. Wavenumbers are with the slab held still, so by the reduced mass the stretch of a bond to one of its atoms is too low, by up to about half where that atom is much the lighter. Reactants and products are each at their lowest found, and apart, from runs that aren't among those timed here. Atoms count as bonded within 1.22 times the sum of their covalent radii plus 0.1 Å, and hollows of different stacking aren't told apart.", "search": "The learned potential PET-MAD began 18 scans and 40 guesses with the bonds half made, and refined the lowest, which it also tried at 24 other places. Another learned potential climbed from 32 copies of the lowest tops. DFT tried 4 of the lowest paths, and a lower one may exist. Moves between sites and conformers are taken to be faster than the step. One calculator jumped between all these structures, which is the likely cause of any warning on its trajectory's energy.", "known_errors": ["Against 15 barriers of small molecules on Ru, Rh, Ir and NiAl, derived from measurements (three are those of functionals that match molecular beams, one of them RPBE), the mean absolute error was 0.41 eV (46% of the mean size) in rev-vdW-DF2, 0.50 (55%) in r²SCAN+rVV10, 0.35 (39%) in optB88-vdW and 0.16 (18%) in RPBE. On average rev-vdW-DF2 put the 7 from the gas 0.56 eV (77%) too low, the 5 splittings on the surface 0.29 eV (31%) too low and the 3 recombinations 0.28 eV (22%) too high. In rev-vdW-DF2, 29 differences between them of over 0.2 eV (0.87 on average) were 58% off, and 86% had the right sign. So rev-vdW-DF2 missed our pass mark (0.2 eV and 25%, with differences under 50% off and 85% right in sign). RPBE met it. Trends between faces are barely tested. No measured case had a halogen, a precursor or a large ligand, or was on Mo or a silicide.", "A random 162 steps were searched again on PET-MAD alone, about three times as hard and from another seed. In rev-vdW-DF2 its top was over 0.1 eV lower (about 14% of a typical barrier) in 24, and that much higher in 11. Only 10 of the lower ones were converged saddles that lead to the products, and those were at most 0.5 eV lower.", "As a test of the program alone, VASP made r²SCAN+rVV10 single points on the same structures for 1099 steps of smaller fragments without spin. Its barriers differed from our DFT code's by a mean 0.004 eV (0.6% of their mean size), and by at most 0.03."], "outcome": "The top is a saddle that was converged on DFT's forces, with a negative curvature along its mode. DFT relaxations from its two sides gave the structures before and after it. Those could stop at 0.05 eV/Å, so either may be a shelf and no true minimum.", "top_above_the_reactants_eV": {"rev-vdW-DF2": 0.81, "r²SCAN+rVV10": 0.85, "optB88-vdW": 0.76, "RPBE": 0.62, "range": "0.23 eV, 30% of their mean size (0.09 eV without RPBE)"}, "reaction_energy_eV": {"rev-vdW-DF2": -0.99, "r²SCAN+rVV10": -1.09, "optB88-vdW": -1.05, "RPBE": -1.27, "range": "0.28 eV, 25% of their mean size (0.10 eV without RPBE)", "signs": "agree"}, "rates": {"about": "By transition-state theory, at kT/h over the highest in free energy of the top and the two sides, with no tunnelling, diffusion or count of equivalent paths. Where two fragments meet, a constant is per site, and is to be multiplied by both coverages. The adsorbate's atoms vibrate harmonically on a rigid slab, with imaginary modes and those under 50 cm⁻¹ raised to that, which understates the entropy of what is loosely bound.", "°C": [200, 300, 400], "forward": {"rev-vdW-DF2_zero_point_change_to_the_top_eV": -0.07, "rev-vdW-DF2_prefactor_over_the_top_at_300_°C_per_s": "8.3e+13", "log10_rate_constant_per_s": {"rev-vdW-DF2": [6.0, 7.5, 8.5], "r²SCAN+rVV10": [5.6, 7.1, 8.2], "optB88-vdW": [6.5, 7.9, 8.9], "RPBE": [8.0, 9.1, 9.9], "range": [2.4, 2.0, 1.7], "range_without_RPBE": [0.9, 0.8, 0.7]}}, "backward": {"rev-vdW-DF2_zero_point_change_to_the_top_eV": -0.05, "rev-vdW-DF2_prefactor_over_the_top_at_300_°C_per_s": "3.5e+12", "log10_rate_constant_per_s": {"rev-vdW-DF2": [-6.2, -2.9, -0.6], "r²SCAN+rVV10": [-7.6, -4.1, -1.6], "optB88-vdW": [-6.2, -2.9, -0.6], "RPBE": [-7.1, -3.7, -1.2], "range": [1.4, 1.2, 1.0], "range_without_RPBE": [1.4, 1.2, 1.0]}}}, "in_rev-vdW-DF2": {"apart": {"cyclo[C(CH2CO)CHCHCHCH]*": "O to 1 Ir; C to 1 Ir (×6)", "cyclo[C(CH2)CHCHCHCH]*": "C to 1 Ir (×6)", "CO*": "C to 1 Ir"}, "along_the_path": {"before": {"eV_against_the_top_on_the_structures_mesh": -0.69, "parting_C2–C3_Å": 1.54, "bonded": "C to 1 Ir (×6)"}, "top": {"eV_against_the_top_on_the_structures_mesh": 0.0, "parting_C2–C3_Å": 2.07, "bonded": "C to 1 Ir (×6)"}, "after": {"eV_against_the_top_on_the_structures_mesh": -1.78, "parting_C2–C3_Å": 3.98, "bonded": "C to 2 Ir; C to 1 Ir (×6)"}}, "at_the_top": {"bonds_to_the_slab_Å": {"C2–Ir(s)": [1.92], "C6–Ir(s)": [2.24], "C7–Ir(s)": [2.13], "C9–Ir(s)": [2.16], "C11–Ir(s)": [2.16], "C13–Ir(s)": [2.34]}, "own_bonds_Å": {"O1–C2": 1.18, "C3–C6": 1.44, "C6–C7": 1.5, "C7–C9": 1.51, "C9–C11": 1.49, "C6–C13": 1.47, "C11–C13": 1.46}, "bader_charge_e": -0.32, "bader_charges_e": {"O1": -1.11, "C2": 0.89, "C3": -0.03, "C6": -0.07, "C7": -0.1, "C9": -0.1, "C11": -0.09, "C13": -0.12}, "work_function_eV": {"clean": 5.81, "with_it": 4.94}, "d_band_centre_of_the_bonded_atoms_when_clean_eV": -2.02, "largest_move_of_a_slab_atom_Å": 0.16, "wavenumbers_cm-1": "490i 38 87 113 142 243 260 298 330 407 426 429 441 586 613 655 702 736 811 837 845 887 903 923 944 970 1020 1028 1142 1196 1235 1240 1276 1337 1410 1823 3008 3018 3020 3058 3105 3116", "structure_Å": "O1 0.00 0.00 2.97; C2 0.72 -0.01 2.03; C3 2.62 0.18 2.83; H4 2.59 -0.85 3.18; H5 2.21 0.92 3.52; C6 3.83 0.58 2.15; C7 4.30 1.99 2.03; H8 3.82 2.74 2.68; C9 5.81 1.95 2.01; H10 6.33 2.65 2.68; C11 6.21 0.52 2.06; H12 7.09 0.21 2.64; C13 5.00 -0.30 2.06; H14 4.99 -1.32 2.44; Ir(s) 1.01 -0.22 0.15; Ir(s) 3.75 -0.26 0.08; Ir(s) 3.78 2.51 0.03; Ir(s) 6.48 2.51 0.04; Ir(s) 6.53 -0.23 0.05"}}, "run_times": ["a search for a fragment's poses with the learned potential PET-MAD (94 atoms): 1,202 s on 16 vCPUs (Intel Xeon).", "a search for a step's saddles with the learned potential PET-MAD (94 atoms): 1,532 s on 16 vCPUs (Intel Xeon).", "rev-vdW-DF2 search for a saddle and its ends in our DFT code, with the learned potential PET-MAD choosing the steps, 2 runs (94 atoms): 1,568 to 3,157 s each on 16 vCPUs (Intel Xeon).", "rev-vdW-DF2 relaxation of a slab in our DFT code (80 atoms): 58 s on 16 vCPUs (Intel Xeon).", "rev-vdW-DF2 single point on a slab in our DFT code, with a search for lower electronic states, 3 runs (80 to 94 atoms): 29 to 1,353 s each on 16 vCPUs (AMD EPYC, Intel Xeon).", "r²SCAN+rVV10 single point on a slab in our DFT code, with a search for lower electronic states, 2 runs (80 to 94 atoms): 193 to 458 s each on 16 vCPUs (AMD EPYC, Intel Xeon).", "optB88-vdW single point on a slab in our DFT code, with a search for lower electronic states, 2 runs (80 to 94 atoms): 49 to 66 s each on 16 vCPUs (AMD EPYC).", "RPBE single point on a slab in our DFT code, with a search for lower electronic states, 2 runs (80 to 94 atoms): 56 to 76 s each on 16 vCPUs (AMD EPYC, Intel Xeon).", "searches for saddles and their ends with a learned potential, and not DFT (94 atoms): 20 s on one shared H100.", "rev-vdW-DF2 force constants of an adsorbate by finite differences in our DFT code, 3 runs (94 atoms): 625 to 2,600 s each on 16 vCPUs (AMD EPYC, Intel Xeon)."]}